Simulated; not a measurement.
{"formula": "Pb2NbO2(SeO3)2Cl", "space_group": "P2_1", "property": "relaxed structure and ground state", "method": {"name": "optB86b-vdW", "program": "VASP 6.6.1", "in_general": "The crystal is relaxed with density functional theory in VASP, a plane-wave PAW code, using optB86b-vdW, a nonlocal van der Waals functional, with spin. DFT starts from a learned potential's guess (PET-MAD or PET-OMat) where that lies near the starting structure, and from the starting structure too where the guess goes far. A few collinear magnetic orders are tried wherever a moment survives, and the relaxation keeps the starting symmetry unless such an order lowers it. All this is at 0 K, for perfectly ordered crystals, without zero-point energy, spin–orbit coupling or a Hubbard U. VASP gives the energies, forces and stresses, and our own optimiser moves the atoms and the cell, with the stress corrected for the finite cutoff.", "caveats": ["Spin–orbit coupling, which is left out, may narrow this gap. In our tests on 186 insulators with lead, pooled over methods from PBE and r²SCAN to hybrids and G₀W₀, it took 0.3 eV off the gap in the median, and up to 1.4."]}, "structure": {"cell": {"a": 8.486, "b": 5.436, "c": 10.733, "beta": 111.37}, "sites": [["Pb", "2a", 0.1848, 0, 0.2008], ["Pb", "2a", 0.3027, 0.4618, 0.52], ["Nb", "2a", 0.3414, 0.4659, 0.9347], ["Se", "2a", 0.1205, 0.9637, 0.7982], ["Se", "2a", 0.489, 0.4517, 0.274], ["Cl", "2a", 0.1338, 0.9415, 0.4577], ["O", "2a", 0.0894, 0.4086, 0.268], ["O", "2a", 0.1197, 0.2426, 0.8816], ["O", "2a", 0.1765, 0.7551, 0.9352], ["O", "2a", 0.3191, 0.3826, 0.1283], ["O", "2a", 0.3281, 0.5394, 0.7685], ["O", "2a", 0.4221, 0.7114, 0.333], ["O", "2a", 0.4408, 0.2306, 0.3736], ["O", "2a", 0.4644, 0.1529, 0.9562]], "relaxed_in": "optB86b-vdW", "starting_structure": "a measured one from the Crystallography Open Database", "before_relaxation": {"space_group": "P2_1", "cell": {"a": 8.511, "b": 5.415, "c": 10.73, "beta": 111.75}, "sites": [["Pb", "2a", 0.1832, 0, 0.1984], ["Pb", "2a", 0.3039, 0.458, 0.5168], ["Nb", "2a", 0.341, 0.4547, 0.9334], ["Se", "2a", 0.1165, 0.9561, 0.7982], ["Se", "2a", 0.4852, 0.449, 0.2735], ["Cl", "2a", 0.1339, 0.9346, 0.4528], ["O", "2a", 0.0914, 0.4043, 0.267], ["O", "2a", 0.1236, 0.2253, 0.8846], ["O", "2a", 0.174, 0.7423, 0.9293], ["O", "2a", 0.3194, 0.3875, 0.1291], ["O", "2a", 0.3281, 0.5164, 0.7678], ["O", "2a", 0.4209, 0.701, 0.3358], ["O", "2a", 0.44, 0.2256, 0.3682], ["O", "2a", 0.4679, 0.1475, 0.9633]]}}, "values": {"volume_Å3_per_atom": 16.47, "density_g_per_cm3": 5.97, "formation_energy_eV_per_atom": -1.557, "band_gap_eV": 2.41, "least_direct_gap_eV": 2.5, "magnetic_order": "none"}, "measured": ["Measured at an unlisted temperature: a = 8.511 Å, b = 5.415 Å, c = 10.730 Å and β = 111.75° (Cao et al., Chemical Communications, 2013; COD 7109946). The relaxed volume is 0.4% larger. In the measured cell, the relaxed fractional coordinates put every atom within 0.09 Å of its measured place."], "notes_on_the_results": {"notes": ["Relaxed Pb₂NbO₂(SeO₃)₂Cl: space group P2_1, 28 atoms in the primitive cell, 16.47 Å³ per atom, 5.97 g/cm³", "Neighbours: Pb1 has 5 O at 2.54 to 2.78 Å and 1 Cl at 2.96 Å [2 more O at 3.12 to 3.19 Å]. Pb2 has 6 O at 2.52 to 2.89 Å and 2 Cl at 2.93 and 3.13 Å. Nb has 6 O at 1.79 to 2.20 Å [NbO₆ octahedron, uneven bonds, angles 76 to 103°]. Se1 and Se2 have 3 O at 1.69 to 1.78 Å [SeO₃ trigonal pyramid]. Cl has 3 Pb (1 at 2.93, 1 at 2.96 and 1 at 3.13 Å). O1 has 1 Se at 1.69 Å and 2 Pb at 2.56 and 2.67 Å. O2 and O4 have 1 Se at 1.74 to 1.76 Å, 1 Nb at 2.13 to 2.20 Å (Se–O–Nb 117 to 118°) and 1 Pb at 2.62 to 2.78 Å. O3 has 1 Se at 1.78 Å and 1 Nb at 2.11 Å (Se–O–Nb 117°). O5 has 1 Nb at 1.79 Å and 1 Pb at 2.63 Å (Nb–O–Pb 158°). O6 and O7 have 1 Se at 1.73 to 1.75 Å and 3 Pb at 2.52 to 2.89 Å. O8 has 2 Nb at 1.93 and 1.97 Å (146° apart). The shortest Pb–Se distance is 3.44 Å and Nb–Nb 3.72 Å.", "Formation energy: −1.557 eV per atom, from fcc Pb (space group Fm-3m), bcc Nb (space group Im-3m), trigonal Se (space group P3_121), Cl₂ molecules and O₂ molecules.", "Magnetism: no moments survive from a start with parallel spins.", "Band gap (optB86b-vdW): 2.41 eV, indirect, from a point near k = (0, 0.39, 0.5) to Γ. The least direct gap is 2.50 eV, at the zone-boundary point k = (0, 0, 0.5). Spin–orbit coupling, which is left out, may narrow this gap. In our tests on 186 insulators with lead, pooled over methods from PBE and r²SCAN to hybrids and G₀W₀, it took 0.3 eV off the gap in the median, and up to 1.4. Here k is in the reciprocal axes of the conventional cell."]}, "run_times": {"this_calculation": ["The learned potential PET-MAD, first guess at the structure, which DFT may not use (28 atoms): 14 s on 4 vCPUs (AMD EPYC).", "VASP, optB86b-vdW single point (28 atoms, 12 k-points, spin-polarised, light settings): 2.8 min on 32 vCPUs (AMD EPYC).", "The learned potential PET-OMat, finite-difference Hessian to precondition DFT's relaxation, 2 runs (28 atoms): 12 to 17 s each on 4 vCPUs (AMD EPYC).", "VASP, optB86b-vdW relaxation, 2 runs (28 atoms): 12 min (12 k-points, 9 steps) and 17 min (50 k-points, 3 steps) on 32 vCPUs (Intel Xeon).", "VASP, optB86b-vdW single point with band energies (28 atoms, 24 k-points, bands at 77 k-points): 9.6 min on 32 vCPUs (AMD EPYC).", "Together these used 22 vCPU-hours."]}}